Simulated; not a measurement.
{"formula": "Cu6Sn5", "space_group": "C2/c", "property": "electron–phonon coupling and superconductivity", "method": {"name": "Harmonic phonons and their coupling to the electrons by linear response in PBEsol, without spin–orbit coupling, and then the isotropic Eliashberg equations, with an assumed μ* of 0.13, the conventional value (arXiv:cond-mat/9604124), which we take at the phonons' root mean square energy", "program": "dft", "known_error": "In our tests on 33 superconductors, which were without spin–orbit coupling, it missed the measured transition temperatures by a factor of about two on average, and 19 values of λ that are inferred from experiment by a factor of 1.4."}, "notes": ["The mesh of phonons stands for a supercell 12 Å wide. The electrons' smearing of 0.4 eV, with which the phonons were calculated, can hide a weak charge-density wave.", "A transition temperature of zero means that none was found down to 0.1 K.", "It's in PBEsol since the DFT code's linear response in r²SCAN could have outlasted the time that we give a run.", "The remaining notes are on the crystal's structure and ground state.", "r²SCAN puts grey tin, the reference for Sn, about 0.1 eV per atom too far below white tin, the metal (against the real difference in Mehl et al., arXiv:2010.07168). So a metal's formation energy can be about 0.1 eV too high for each Sn atom, as our fit to measured intermetallics also finds, with a wide scatter. That changes its energy above the hull only where elemental Sn is a competing phase."], "structure": {"cell": {"a": 10.985, "b": 7.275, "c": 9.833, "beta": 98.59}, "sites": [["Cu", "4a", 0, 0, 0], ["Cu", "4e", 0, 0.1616, 0.25], ["Cu", "8f", 0.1014, 0.475, 0.2034], ["Cu", "8f", 0.1937, 0.0045, 0.8915], ["Sn", "4e", 0, 0.8012, 0.25], ["Sn", "8f", 0.1081, 0.3373, 0.4707], ["Sn", "8f", 0.2136, 0.1557, 0.143]], "relaxed_in": "r²SCAN", "starting_structure": "a measured one from the Crystallography Open Database"}, "values": {"electron_phonon_coupling_lambda": 0.32, "lambda_by_the_element_that_moves": {"Cu": 0.14, "Sn": 0.18}, "three_lowest_branches_share_of_lambda_percent": 11, "most_strongly_coupled_share_of_the_zone_that_gives_half_of_lambda_percent": 48, "superconducting_temperature_K": 0.0, "superconducting_temperature_at_other_mu_star_K": {"0.10": 0.12, "0.16": 0}, "superconducting_temperature_anisotropic_K": 0.0, "sommerfeld_coefficient_with_phonon_enhancement_mJ_per_K2_per_mol_of_formula_units": 11, "states_of_both_spins_at_fermi_level_per_eV_per_atom": 0.33, "plasma_energy_eV": 5.9, "root_mean_square_fermi_speed_1e6_m_per_s": 0.84, "coupling_weighted_logarithmic_mean_phonon_energy_meV": 11, "coupling_weighted_root_mean_square_phonon_energy_meV": 14, "lambda_times_mean_square_phonon_energy_meV2": 59, "phonon_energy_below_which_half_of_lambda_lies_meV": 12, "highest_phonon_energy_meV": 29}, "measured": ["The measured resistivity is 17.5 μΩ cm, at room temperature (quoted by Siewert et al., NIST's database for solder properties, 2002).", "A measured resistivity includes scattering by defects, and in a magnet by spins."], "ground_state": {"method": "r²SCAN", "program": "dft", "energy_above_hull_meV_per_atom": 19, "magnetic_order": "none"}, "notes_on_the_results": {"notes": ["The values aren't for the structure given, but for the one to which it relaxes again in PBEsol, where its volume is 1.7% smaller.", "With an eighth of the points on the mesh for the Fermi surface, λ comes out 2% higher. The full mesh's density of states is within 3% of the converged one. The phonons' own mesh wasn't refined. The phonons were calculated directly at only some of the wavevectors that would double the primitive cell, so an instability there could be missed. They are only interpolated at q = (0, 0, 0.5), q = (0.5, 0.5, 0) and q = (1, 0, −0.5) in the reciprocal axes of the cell that is given."]}, "run_times": {"this_property": ["PBEsol single point (22 atoms, 30 k-points): 25 s on 4 vCPUs (Intel Xeon).", "PBEsol single point (22 atoms, 256 k-points): 30 s on 16 vCPUs (AMD EPYC).", "PBEsol relaxation, 2 runs (22 atoms): 19 s (100 k-points, 5 steps) and 28 s (256 k-points, 4 steps) on 16 vCPUs (AMD EPYC).", "PBEsol DFPT electron–phonon coupling with its ground state, Boltzmann resistivity and Eliashberg equations (22 atoms, 108 k-points, 4-point q-mesh, 2,048-point fine k- and q-mesh): 7.3 h on 60 vCPUs (AMD EPYC).", "Together these used 441 vCPU-hours."]}}